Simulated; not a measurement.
{"formula": "Y4CoAu3", "space_group": "P4/mmm", "property": "relaxed structure and formation energy", "method": {"name": "r²SCAN", "program": "our DFT code", "known_error": "On magnetic metals in our tests, it missed measured formation enthalpies by 0.08 eV per atom and volumes by 2% on average. Its competing phases and elements may have used any of our builds. Put on one zero, their energies agreed within 0.13 meV per atom in nine of ten, but about one magnetic run in fifty ended in another state."}, "notes": ["A learned potential took the relaxation's first steps, and DFT finished it. No distortion of lower symmetry was looked for, except any that an order of spins or orbitals brings, so the crystal may be unstable against one.", "The values with spin–orbit coupling rest on a further run, with no atom moved and the spins started along c. All the others leave it out. In our tests on six compounds, our DFT code and VASP differed by 0.01 eV per atom on average in the coupling's effect on the formation energy.", "The hull is built from a list of measured and predicted phases of these elements, in the same method. Most of those were relaxed by a learned potential and then loosely by DFT, which in a few left the potential's cell as it was.", "In our tests the cohesive energies of 22 transition metals missed by 0.4 eV per atom on average, and a compound carries its elements' errors in proportion.", "The states at the Fermi level are averaged over about 0.1 eV.", "A label such as Y1 counts that element's sites, in the structure's order.", "The formation energy is relative to hcp Y (ferromagnetic in r²SCAN, unlike the real metal; the moments lower that metal by about 40 meV per Y atom), ferromagnetic fcc Co (lower in r²SCAN than its usual form) and fcc Au.", "Our list of phases has no other structure of this formula, so none was compared.", "r²SCAN puts the magnetic metals Cr, Fe and Co too low in energy beside many of their compounds, so one that has been made can seem unstable, most of all where that element is among its competing phases. In our tests, the formation energies of CoSb, Co₂P, Zr₂Co, HfCo₂, FeGe, FeSi and Cr₃Si lay about 0.1 to 0.2 eV per atom above measured ones, but those of Pt's alloys with Cr or Fe (CrPt₃, FePt, FePt₃ and Fe₃Pt) lay about as far below.", "r²SCAN can give a metal moments that are too large, or that the real one lacks, and can choose the wrong order."], "values": {"formation_energy_eV_per_atom": -0.713, "energy_above_hull_meV_per_atom": 46, "cohesive_energy_eV_per_atom": 4.65, "band_gap_eV": 0.0, "states_at_fermi_level_per_eV_per_atom": 0.55, "unenhanced_sommerfeld_coefficient_mJ_per_K2_per_mol_of_atoms": 1.29, "density_g_per_cm3": 9.38, "volume_Å3_per_atom": 22.25, "magnetic_order": "ferromagnetic", "kind_of_order_is_decided_in_this_method": true, "net_moment_μB_per_formula_unit": 0.94, "formation_energy_with_spin_orbit_eV_per_atom": -0.734, "band_gap_with_spin_orbit_eV": 0.0, "states_at_fermi_level_with_spin_orbit_per_eV_per_atom": 0.52, "dimensions_of_bonding": 3, "is_polar": false, "nearest_neighbours_Å": {"Y–Co": 3.0, "Y–Au": 3.09}, "neighbours": {"Y1": "4 Co at 3.00 Å, 4 Au at 3.09 Å and 6 Y (1 at 3.30, 4 at 3.54 and 1 at 3.63 Å)", "Y2": "8 Au (4 at 3.09 and 4 at 3.10 Å) and 6 Y (4 at 3.54 and 2 at 3.63 Å)", "Co": "8 Y at 3.00 Å and 2 Au at 3.46 Å", "Au1": "8 Y at 3.09 Å and 6 Au (4 at 3.54 and 2 at 3.64 Å)", "Au2": "8 Y (4 at 3.09 and 4 at 3.10 Å), 1 Co at 3.46 Å and 5 Au (4 at 3.54 and 1 at 3.64 Å)"}, "shortest_distances_of_other_pairs_Å": {"Co–Co": 3.54}, "lowest_mixture_of_other_formulas": [{"formula": "YAu", "space_group": "Cmcm", "share_of_atoms": 0.594, "formation_energy_eV_per_atom": -0.957, "structure_is_from": "the Materials Project"}, {"formula": "Y2Au", "space_group": "Pnma", "share_of_atoms": 0.234, "formation_energy_eV_per_atom": -0.709, "structure_is_from": "the Materials Project"}, {"formula": "Y3Co8", "space_group": "Im-3m", "share_of_atoms": 0.172, "formation_energy_eV_per_atom": -0.14, "structure_is_by_analogy": true}], "energy_above_that_mixture_meV_per_atom": 46}, "structure": {"cell": {"a": 3.541, "c": 14.195}, "sites": [["Y", "2g", 0, 0, 0.1163], ["Y", "2g", 0, 0, 0.372], ["Co", "1c", 0.5, 0.5, 0], ["Au", "1d", 0.5, 0.5, 0.5], ["Au", "2h", 0.5, 0.5, 0.2434]], "relaxed_in": "r²SCAN", "before_relaxation": {"source": "a calculated one from the Alexandria database", "space_group": "P4/mmm", "cell": {"a": 3.535, "c": 14.361}, "sites": [["Y", "2g", 0, 0, 0.1143], ["Y", "2g", 0, 0, 0.3711], ["Co", "1c", 0.5, 0.5, 0], ["Au", "1d", 0.5, 0.5, 0.5], ["Au", "2h", 0.5, 0.5, 0.2439]]}}, "run_times": {"relaxation_and_ground_state": ["The learned potential PET-OMat, first guess at the structure, which DFT may not use (8 atoms): 5 s on 4 vCPUs (AMD EPYC).", "Our DFT code, r²SCAN single point, 5 runs (8 atoms): from 7 s (50 k-points, spin-polarised) to 34 s (484 k-points, spin-polarised) on 4 vCPUs (AMD EPYC), summing to 93 s.", "Our DFT code, r²SCAN single point, 10 runs (spin-polarised): from 12 s (16 atoms, 128 k-points, light settings) to 80 s (32 atoms, 196 k-points) on 16 vCPUs (AMD EPYC), summing to 4.8 min.", "Our DFT code, r²SCAN relaxation, 4 runs (spin-polarised): from 17 s (8 atoms, 256 k-points, 5 steps) to 2.7 min (32 atoms, 196 k-points, 4 steps) on 16 vCPUs (AMD EPYC), summing to 4.4 min.", "Our DFT code, r²SCAN single point with band energies (8 atoms, 784 k-points, bands at 141 k-points, spin-polarised): 25 s on 16 vCPUs (AMD EPYC).", "Our DFT code, r²SCAN single point with density of states (8 atoms, 98 k-points, 784-point k-mesh for the density of states, spin-polarised): 24 s on 16 vCPUs (AMD EPYC).", "Our DFT code, r²SCAN+SOC single point with density of states (8 atoms, 98 k-points, 784-point k-mesh for the density of states): 28 s on 16 vCPUs (AMD EPYC).", "Together these used 2.9 vCPU-hours."]}}